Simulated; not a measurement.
{"formula": "Ta2VFe5B2", "space_group": "P4/mbm", "property": "plasma frequency and Fermi velocity", "method": {"name": "r²SCAN", "program": "The DFT code and BoltzTraP2 26.3.1", "known_error": "In our tests on 28 metals, its plasma frequencies missed the measured ones by 13% in the median and were mostly too high, most of all in the magnets Fe and FeSn, at 1.7 and 2.6 times the measured."}, "notes": ["BoltzTraP2 interpolated the bands from 357 irreducible k-points. The sums over the Fermi surface are at 300 K, without spin–orbit coupling. The plasma frequency is Drude's, unscreened. All electrons are taken to have one mean free path λ, which isn't calculated. Correlations that make electrons heavier are left out.", "These are the figures of the magnetic order that is given, and can change much with that order.", "The remaining notes are on the crystal's structure and ground state.", "r²SCAN puts the magnetic metals Cr, Fe and Co too low in energy beside many of their compounds, so one that has been made can seem unstable, most of all where that element is among its competing phases.", "r²SCAN can give a metal moments that are too large, or that the real one lacks, and can choose the wrong order."], "caution": "Some of these results are doubtful; see the notes after them.", "values": {"plasma_frequency_eV": 2.56, "rms_fermi_velocity_1e5_m_per_s": 2.89, "resistivity_times_mean_free_path_1e-16_ohm_m2": 24.3, "lowest_plasma_frequency_eV": 1.15, "highest_plasma_frequency_eV": 4.13, "resistivity_times_mean_free_path_along_best_axis_1e-16_ohm_m2": 9.99, "resistivity_times_mean_free_path_along_worst_axis_1e-16_ohm_m2": 85.3, "spin_polarisation_of_current_percent": 12}, "structure": {"cell": {"a": 8.569, "c": 2.965}, "sites": [["Ta", "4g", 0.1761, 0.6761, 0], ["V", "2a", 0, 0, 0], ["Fe", "2c", 0, 0.5, 0.5], ["Fe", "8j", 0.068, 0.2164, 0.5], ["B", "4g", 0.38, 0.88, 0]], "relaxed_in": "r²SCAN", "starting_structure": "a calculated one from the Alexandria database"}, "ground_state": {"method": "r²SCAN", "program": "dft", "energy_above_hull_meV_per_atom": 136, "magnetic_order": "ferrimagnetic", "kind_of_order_is_decided_in_this_method": false}, "notes_on_the_results": {"notes": ["The plasma frequency is 1.15 eV in the ab plane and 4.13 along c, with a root mean square of 2.56.", "The resistivity times λ is 85.3 × 10⁻¹⁶ Ω m² in the ab plane and 9.99 along c, with a harmonic mean of 24.3.", "The mean plasma frequency is 1.92 eV for the majority spin and 1.70 eV for the minority spin, which add in squares. In these sums the two spins have 0.17 and 0.16 states per eV and atom, with root-mean-square velocities of 3.03 and 2.74 × 10⁵ m/s. With one relaxation time, the current's spin polarisation is 12%, in favour of the majority spin.", "Its free electrons move almost only along one direction. Such a metal often opens a gap by a Peierls distortion, which needs a larger cell or less symmetry than the relaxation allows.", "The remaining notes are on the crystal's structure and ground state.", "The magnetic order is undecided, since the lowest states are too close to rank with confidence."]}, "run_times": {"this_property": ["r²SCAN single point with band energies, 5 runs (20 atoms, 384 k-points, spin-polarised): from 35 s (bands at 55 k-points) to 82 s (bands at 320 k-points) on 16 vCPUs, summing to 5.1 min.", "BoltzTraP2, band interpolation and Boltzmann transport, 3 runs (20 atoms): from 5 s (18 bands, 55 irreducible k-points) to 8 s (20 bands, 357 irreducible k-points) on 4 vCPUs (AMD EPYC), summing to 19 s.", "Together these used 82 vCPU-minutes."]}}